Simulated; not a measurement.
{"formula": "K2Na(O2)4", "space_group": "P-1", "property": "band gap", "method": {"name": "HSE06, without phonons or spin–orbit coupling", "program": "dft", "known_error": "We have no test on such magnets, and in our tests on 44 magnetic insulators of 3d metals HSE06 missed the measured gap by 0.7 eV on average."}, "notes": ["The least direct gap is taken within one spin.", "Coordinates of k are in the reciprocal axes of the conventional cell.", "The remaining notes are on the crystal's structure and ground state.", "r²SCAN can choose the wrong magnetic order, or give one to a crystal that really has none."], "caution": "The crystal's structure or ground state is in some doubt; see the notes after the results.", "structure": {"cell": {"a": 4.492, "b": 4.551, "c": 8.851, "alpha": 76.79, "beta": 75.12, "gamma": 89.31}, "sites": [["K", "2i", 0.3656, 0.3864, 0.2768], ["Na", "1a", 0, 0, 0], ["O", "2i", 0.037, 0.535, 0.9203], ["O", "2i", 0.1953, 0.274, 0.6283], ["O", "2i", 0.1766, 0.0132, 0.6008], ["O", "2i", 0.4593, 0.9691, 0.0803]], "relaxed_in": "r²SCAN", "starting_structure": "a calculated one from the Alexandria database"}, "values": {"band_gap_eV": 0.63, "gap_type": "indirect, but nearly direct", "valence_top_at": "zone-boundary point k = (0.5, 0.5, 0.5)", "conduction_bottom_at": "zone-boundary point k = (0.5, −0.5, 0)", "least_direct_gap_eV": 0.65, "least_direct_gap_at": "zone-boundary point k = (0.5, −0.5, 0)", "sizes_of_the_largest_moments_within_atomic_spheres_μB": {"O": 0.48}}, "ground_state": {"method": "r²SCAN", "program": "dft", "energy_above_hull_meV_per_atom": 0, "band_gap_eV": 0.18, "magnetic_order": "ferromagnetic"}, "notes_on_the_results": {"notes": ["Both edges belong to the minority spin.", "The remaining notes are on the crystal's structure and ground state.", "The crystal's relaxation moved far from the starting structure."]}, "run_times": {"this_property": ["HSE06 single point with band energies, 3 runs (11 atoms, 60 k-points, spin-polarised): from 50 s (bands at 7 k-points) to 79 s (bands at 15 k-points) on 16 vCPUs (Intel Xeon), summing to 3.3 min."]}}